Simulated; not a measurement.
{"what": "Modifying a surface, as before an etch: added Cl, on a rearranged form of bare β-Si₃N₄(0001)", "coverage": "14 Cl atoms in the cell, which is 9.3 per nm², or 14/3 for each (1×1) cell of the unreconstructed face", "series": "The coverage changes, through 4, 6, 8, 14 and 18 in the cell.", "method": "Plane-wave PAW DFT in our DFT code, with a smooth cutoff centred on 570 eV, a Γ-centred 2×2 mesh, a dipole correction, and Gaussian smearing of 0.02 eV, extrapolated to zero. Slabs and gases were relaxed in r²SCAN+rVV10. RPBE, rev-vdW-DF2 and HSE06 are single points on the r²SCAN+rVV10 structures and lattice, and of those only rev-vdW-DF2 has dispersion. The cell keeps the untreated lattice, so a modified layer can be strained. Energies have no zero-point, thermal or spin–orbit terms, and none is a barrier. Each slab's energy had a search for lower electronic states, spin-polarised ones included (a lighter one in HSE06). Each gas is the lowest of a few shapes, in each functional's own lowest spin, which needn't be the measured ground state.", "starting_surface": "H₁₈N₆₀Si₄₅, over 149.9 Å². The slab was cut from the bulk crystal, with five atomic planes. Its lowest layers are held at the bulk's places, and their cut bonds are capped with H. Its top was annealed with the learned potential PET-MAD-S 1.6, and r²SCAN+rVV10 then chose among several forms. This is the cleaved face, whose threefold Si and twofold N atoms have states in the gap. The crystal's own narrow channels run straight through the slab, to its held back. All that, and any count in its name, describes the surface as it was first made. A further search with nothing added, on learned potentials and then in DFT, found a rearranged form, which is the start here. Its energy against the first, in eV a cell, is -1.51 in r²SCAN+rVV10, -1.93 in RPBE and -1.71 in rev-vdW-DF2. Back bonds broken: 3 Si–N. New ones: 9 Si–N. Pairs of tetrahedra that share an edge, which may be unusually reactive: 9, against 0 at first. Atoms other than H, N, O, S and halogens that lie over 1.2 Å from the first places that they best match: 3 Si (up to 2.2 Å). A real surface needn't have this form.", "search": "Basin hopping with short anneals, on the learned potentials PET-MAD-XS and PET-MAD-S (1.6), which have no spin, tried 10,380 structures, with the added atoms on the surface, in its bonds and beneath it. From the lowest, 200 more were tried on another learned potential. In at least one round the lowest there didn't count, as part of its layer had come off or stood too high. The lowest from a search that began on the surface as it was first made was a start and a candidate too. The lowest structures at a neighbouring coverage (after a further search) were also tried here, first on a learned potential. The surface's own atoms could move, but none was added or lost. A structure didn't count if a molecule had come off, if two like added atoms had bonded, if one lay among the held atoms, or if it stood over 6 Å above the starting top. DFT calculated 23 of them and relaxed 7, with PET-MAD-S choosing the optimiser's steps. DFT ranked them without spin, apart from the few that had a search for lower states, and then tried 2 of the others again with spin. The lowest in this cell needn't be the real surface's form, nor one that it can reach.", "known_errors": "This surface's values haven't been checked against measurements. On elemental metals, r²SCAN+rVV10 overbound 14 measured adatoms by a mean 12% of their bonds (0.41 eV), and RPBE erred by 5%. Against nine measured enthalpies of reactions among main-group gases, the bare electronic energies were off by a mean 2% (0.16 eV) in r²SCAN+rVV10, 8% in RPBE, 5% in rev-vdW-DF2 and 2% in HSE06. Against four of tungsten's fluorides, which also lack spin–orbit coupling, r²SCAN+rVV10 overbound by a mean 7% (0.9 eV). Removal energies haven't been checked against measurements, and aren't etch rates. They can jump by several eV between coverages, with how well the hole heals. Of about 1,600 whose remaining atoms another calculation also reached, a fifth were over 10% lower with the rest in its lowest known form. RPBE's removal energies can be far below the others'. In one test each on Si, TiN and HfO₂, relaxing the slabs in RPBE at its own volume raised them by 1, 5 and 19% (up to 0.65 eV), which closed under a fifth of that difference. A second search, twice as hard and from another seed, ended over 0.05 eV a cell above or below the first in 3 of 78 plain overlayers, and in 33 of 76 rebuilt layers. Those 33 differed by a median 3% of the mean reaction energy (0.04 eV), and four by over 10%. On the same structures and one k-point, VASP differed from our DFT code by a mean 0.7% in both 173 reaction energies (0.01 eV) and 100 removal energies (0.03 eV). Lower structures can still have been missed. A rebuilt layer's shift of levels depends on the structure that its search ended in, which all the methods share. In 76 such layers a second search moved it by a mean 22% (0.24 eV) in r²SCAN+rVV10, and by up to 2 eV, with a change of sign. It moved 78 plain overlayers' shifts by a mean 4%, and seven of those by 0.05 to 0.5 eV.", "lowest_structure_in_r²SCAN+rVV10": "Back bonds broken in the cell: 11. Added atoms that lie beneath a neighbour: 0. Atoms other than H, N, O, S and halogens that lie over 1.2 Å from the starting places that they best match: 5 Si (up to 2.9 Å; 2 lifted by over 1.5 Å, and at most 1.8). New bonds among the surface's own atoms: 2 Si–N and 3 N–N. Formed, and still on the surface: 1 N₃.", "reaction_energies_eV (negative is downhill)": [{"reaction": "1/2 Cl₂(g) → Cl(surface)", "mean_from_the_starting_surface": {"r²SCAN+rVV10": -1.77, "RPBE": -1.23, "rev-vdW-DF2": -1.59, "HSE06": -1.53}, "methods_on_its_sign": "they agree", "mean_from_8_to_14_in_the_cell": {"r²SCAN+rVV10": -0.89, "RPBE": -0.47, "rev-vdW-DF2": -0.82, "HSE06": -0.72}}, {"reaction": "Cl(g) → Cl(surface)", "mean_from_the_starting_surface": {"r²SCAN+rVV10": -3.08, "RPBE": -2.53, "rev-vdW-DF2": -3.01, "HSE06": -2.84}, "methods_on_its_sign": "they agree"}, {"reaction": "HCl(g) → Cl(surface) + 1/2 H₂(g)", "mean_from_the_starting_surface": {"r²SCAN+rVV10": -0.81, "RPBE": -0.33, "rev-vdW-DF2": -0.73, "HSE06": -0.55}, "methods_on_its_sign": "they agree"}], "taking_off_an_atom": {"about": "The energy to take one atom of the surface into the gas, alone or with ligands from within 5 Å. PET-MAD-S ranked up to 12 unlike atoms that have enough within that reach, mostly with only their own and the nearest others, and DFT relaxed what the easiest of those left behind. That had no further search, so each value is an upper bound on its reaction's energy in this cell. A lone atom was taken from a modified site. Bonds and moves are net changes, since a like atom can drop into the hole. Only these products were tried.", "from_this_surface": [{"leaves_as": "SiCl₄(g)", "its_unpaired_electrons_in_r²SCAN+rVV10": 0, "energy_eV": {"r²SCAN+rVV10": 1.67, "RPBE": -0.74, "rev-vdW-DF2": 1.7, "HSE06": 0.75}, "methods_on_the_sign": "they disagree, though the two with dispersion agree", "bonds_cut": {"Si–N": 1, "Cl–N": 1}, "its_ligands": "It had 3 of its 4 ligands, and took 1 from other atoms.", "atoms_tried": 11, "largest_move_of_the_rest_Å": 1.67}]}, "the_modified_layer": {"about": "All in r²SCAN+rVV10, as means over each group. For the surface's own atoms, two numbers are the values before and after the modification. Bonds are judged by distance. A back bond joins two of the starting surface's atoms, other than H and terminal groups, and counts as broken once it's 25% longer, its N is within 1.2 Å of another, or another atom has gone into it. ICOHP (more negative for a stronger covalent bond, and not a bond energy) and the bond order ICOBI come from our DFT code's own, still provisional projection, and compare only between bonds of the same elements. Bader's charges are left out where their basins are in doubt. Löwdin's depend on the projection, and show only trends.", "added_atoms": [{"atoms": "12 Cl, bonded to 1 Si", "height_over_those_Å": 1.41, "Bader_charge_e": -0.77, "Löwdin_charge_e": -0.19, "Cl–Si": {"length_Å": 2.029, "ICOHP_eV": -7.87, "ICOBI": 0.89}}, {"atoms": "2 Cl, bonded to 1 N", "height_over_those_Å": 1.39, "Bader_charge_e": 0.02, "Löwdin_charge_e": 0.13, "Cl–N": {"length_Å": 1.756, "ICOHP_eV": -6.97, "ICOBI": 0.94}}], "lowest_and_highest_added_atom_over_the_starting_top_Å": [-1.62, 2.66], "mean_distance_to_the_nearest_like_added_atom_Å": {"Cl": 3.19}, "the_surface's_atoms": [{"atoms": "2 N, bonded to 1 Cl of the added atoms", "rise_Å": 0.48, "Bader_charge_e": [-2.3, -1.65], "change_of_Löwdin_charge_e": 0.22, "back_bonds_an_atom": {"before": 2.5, "kept": 2.0, "broken": 0.5}, "kept_back_bonds": {"to": "Si", "length_Å": [1.695, 1.74], "ICOHP_eV": [-9.39, -8.05], "ICOBI": [1.025, 0.78]}}, {"atoms": "7 Si, bonded to 1 Cl of the added atoms", "rise_Å": 0.29, "Bader_charge_e": [3.1, 3.16], "change_of_Löwdin_charge_e": -0.08, "back_bonds_an_atom": {"before": 3.7, "kept": 2.9, "broken": 0.9, "new": {"N": 0.1}}, "kept_back_bonds": {"to": "N", "length_Å": [1.753, 1.74], "ICOHP_eV": [-8.03, -7.8], "ICOBI": [0.842, 0.784]}}, {"atoms": "1 lifted Si, bonded to 2 Cl of the added atoms", "rise_Å": 1.63, "Bader_charge_e": [3.05, 3.11], "change_of_Löwdin_charge_e": -0.19, "back_bonds_an_atom": {"before": 3.0, "kept": 2.0, "broken": 1.0}, "kept_back_bonds": {"to": "N", "length_Å": [1.661, 1.75], "ICOHP_eV": [-9.89, -7.9], "ICOBI": [1.13, 0.812]}}, {"atoms": "1 lifted Si, bonded to 3 Cl of the added atoms", "rise_Å": 1.8, "Bader_charge_e": [3.14, 3.07], "change_of_Löwdin_charge_e": -0.27, "back_bonds_an_atom": {"before": 4.0, "kept": 1.0, "broken": 3.0}, "kept_back_bonds": {"to": "N", "length_Å": [1.881, 1.745], "ICOHP_eV": [-5.83, -7.61], "ICOBI": [0.63, 0.811]}}], "broken_back_bonds_in_the_cell": 11}, "levels_eV": {"about": "The edges are the highest filled and lowest empty levels on the mesh, from the vacuum over the top face. The whole slab's are often states of its untreated back, so the upper half's take only levels with a third or more of their weight above about the starting slab's middle, and can jump by 1 eV or more as a level crosses that share. They are a thin slab's, which may be surface states, and aren't the bulk's ionisation energy or electron affinity.", "edges": {"r²SCAN+rVV10": {"before": {"whole_slab": [-6.38, -3.11], "upper_half": [-6.38, -3.11]}, "after": {"whole_slab": [-6.78, -3.12], "upper_half": [-6.78, -3.12]}}, "HSE06": {"before": {"whole_slab": [-6.97, -2.82], "upper_half": [-6.97, -2.82]}, "after": {"whole_slab": [-7.44, -2.62], "upper_half": [-7.44, -2.56]}}}, "rise_of_the_vacuum_level_over_the_held_atoms'_potential": {"r²SCAN+rVV10": 0.48, "RPBE": 0.47, "rev-vdW-DF2": 0.4, "HSE06": 0.5}}, "other_structures": {"others_that_r²SCAN+rVV10_relaxed_to_within_0.01_to_0.2_eV_a_cell": 2, "some_with_other_sites_or_bonds (which needn't be the next lowest)": [{"r²SCAN+rVV10_energy_above_this_one_eV_a_cell": 0.12, "added_atoms": "13 Cl bonded to 1 Si; 1 Cl bonded to 1 N. Broken bonds of the surface's own: 15. New ones: 9."}]}, "structure": {"about": "Relaxed in r²SCAN+rVV10, in Cartesian Å, and without its 60 deepest atoms.", "cell": [[13.158, 0.0, 0.0], [-6.579, 11.395, 0.0], [0.0, 0.0, 27.0]], "added": ["Cl 8.34 2.40 12.15", "Cl 0.14 11.12 12.06", "Cl 11.05 0.52 11.66", "Cl -0.20 8.02 11.46", "Cl 4.44 4.55 11.44", "Cl -2.17 3.82 11.07", "Cl 7.96 5.47 10.99", "Cl -2.66 10.14 10.80", "Cl 2.12 1.84 10.71", "Cl 0.98 4.84 10.70", "Cl 7.18 8.63 10.68", "Cl 2.65 9.44 10.53", "Cl 5.59 1.77 10.29", "Cl -2.48 8.64 7.87"], "others": ["Si -0.67 9.86 10.69", "N -2.95 7.08 10.64", "Si 9.46 2.59 10.48", "N 10.25 1.03 10.18", "N -2.31 6.61 9.85", "Si 4.61 4.34 9.44", "N 8.59 3.23 9.12", "Si 7.68 4.80 9.10", "N -0.02 9.89 9.07", "N -1.48 6.22 9.07", "Si 6.99 9.74 9.00", "Si 1.42 8.90 9.00", "N 4.86 2.68 9.00", "Si 1.24 1.21 8.99", "Si 11.40 0.53 8.98", "Si 1.53 5.51 8.90", "N -0.39 1.66 8.89", "N 5.32 10.30 8.89", "N -4.97 10.90 8.88", "N 6.03 5.25 8.86", "N 1.69 7.19 8.83", "N 3.21 4.91 8.60", "N 4.37 0.09 7.78", "N 4.42 7.62 7.72", "N -2.11 3.81 7.65", "Si -0.62 10.80 7.64", "Si -1.34 5.35 7.62", "N 0.38 5.09 7.60", "N 8.53 5.18 7.60", "Si 5.03 1.70 7.58", "Si 9.31 3.61 7.58", "Si 5.34 6.15 7.55", "Si -3.90 11.23 7.54", "Si 5.10 9.21 7.53", "N 6.81 8.85 7.52", "Si -1.16 2.38 7.51", "N 2.09 1.49 7.51", "N 10.81 1.12 7.47", "Si 2.71 7.51 7.47", "N 2.17 9.15 7.46", "N 6.62 1.04 7.42", "N 4.01 5.05 7.34", "N -1.88 6.21 6.16", "N 8.73 2.80 6.14", "Si 8.06 5.97 6.14", "N -0.20 9.98 6.13", "Si 7.70 1.37 6.13", "N 6.33 6.14 6.13", "Si 7.76 8.95 6.10", "N -4.38 10.37 6.10", "N 4.61 2.47 6.10", "N 4.61 10.03 6.09", "Si 1.52 2.22 6.09", "N -0.20 2.38 6.08", "Si 10.44 0.22 6.08", "N 2.14 6.63 6.08", "Si 1.17 5.19 6.07", "Si 1.53 9.85 6.06", "Si -2.70 7.72 6.05", "N 8.76 7.54 6.05", "N 8.75 0.03 6.04", "Si 3.82 4.00 6.03", "N 2.15 3.80 5.99"]}, "second_code": {"method": "r²SCAN+rVV10 single points on the same structures, in our DFT code and in VASP (600 eV), in eV. Both use one k-point, so they compare the codes and aren't converged values.", "1/2 Cl₂(g) → Cl(surface)": {"our DFT code": -1.77, "VASP": -1.78}, "taking off SiCl₄(g)": {"our DFT code": 1.67, "VASP": 1.69}}, "run_times": ["r²SCAN+rVV10 relaxation of the starting surface in our DFT code, with other functionals' single points, 2 runs (123 atoms): 472 to 1,099 s each on 16 vCPUs (AMD EPYC, Intel Xeon).", "r²SCAN+rVV10 relaxations of a gas in our DFT code, with other functionals' single points, 5 runs (1 to 5 atoms): 29 to 291 s each on 8 vCPUs (AMD EPYC).", "relaxations with the treatment undone, on the learned potential PET-MAD-S (1.6): 60 s on 16 vCPUs (Intel Xeon).", "HSE06 single points in our DFT code, from r²SCAN+rVV10's states, 2 runs (123 to 132 atoms): 32 to 71 s each on one H100.", "basin hopping on the learned potentials PET-MAD-XS and PET-MAD-S (1.6), 4 runs (137 atoms): 3,469 to 4,734 s each on 16 vCPUs (AMD EPYC, Intel Xeon).", "relaxations with a learned potential, and not DFT, 2 runs (137 atoms): 2 to 28 s each on one shared H100.", "r²SCAN+rVV10 relaxations of a coverage's candidates in our DFT code, with other functionals' single points, 3 runs (137 atoms): 502 to 2,798 s each on 16 vCPUs (AMD EPYC, Intel Xeon 6975P-C).", "r²SCAN+rVV10 relaxations of the surfaces that products leave behind, in our DFT code, with other functionals' single points (132 atoms): 1,952 s on 16 vCPUs (AMD EPYC).", "single point with r²SCAN+rVV10 in our DFT code, 3 runs (123 to 137 atoms): 100 to 177 s each on 16 vCPUs (AMD EPYC 9755, Intel Xeon)."]}